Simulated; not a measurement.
{"formula": "C16H11NOS", "space_group": "Cc", "property": "relaxed structure and formation energy", "method": {"name": "r²SCAN+rVV10", "program": "dft", "known_error": "On molecular and organic crystals with hydrogen in our tests, none with a Hubbard U, it put 14 formation energies 0.1 eV per atom below their measured enthalpies, and made volumes 5% too small, on average. Its competing phases and elements may have used any of our builds. Put on one zero, their energies agreed within 0.13 meV per atom in nine of ten, but about one magnetic run in fifty ended in another state."}, "notes": ["The hull is built from a list of measured and predicted phases of these elements, in the same method. Most of those were relaxed by a learned potential and then loosely by DFT, which in a few left the potential's cell as it was.", "The formation energy leaves out zero-point energy, which matters with so much hydrogen.", "The cohesive energy is relative to free atoms, and not to free molecules.", "An organic compound can lie far above the hull and still keep, since its bonds change only over high barriers.", "The groups are judged by their atoms' distances, and leave out bonds to metals.", "A label such as C1 counts that element's sites, in the structure's order.", "The formation energy is relative to graphite, H₂ molecules, O₂ molecules, N₂ molecules and orthorhombic S₈.", "Our list of phases has no other structure of this formula, so none was compared.", "In a crystal of molecules, the gap in r²SCAN+rVV10 was typically 35 to 45% narrower than by G₀W₀ in our tests."], "structure": {"cell": {"a": 12.74, "b": 11.252, "c": 9.339, "beta": 116.03}, "sites": [["C", "4a", 0, 0.0313, 0], ["C", "4a", 0.0285, 0.3543, 0.8936], ["C", "4a", 0.0591, 0.4392, 0.0137], ["C", "4a", 0.0835, 0.0365, 0.1674], ["C", "4a", 0.1146, 0.298, 0.864], ["C", "4a", 0.1237, 0.0645, 0.7714], ["C", "4a", 0.1273, 0.1467, 0.2295], ["C", "4a", 0.1762, 0.4655, 0.1071], ["C", "4a", 0.2089, 0.1591, 0.3892], ["C", "4a", 0.2322, 0.3246, 0.9575], ["C", "4a", 0.2432, 0.053, 0.4822], ["C", "4a", 0.2621, 0.4072, 0.0797], ["C", "4a", 0.2559, 0.2696, 0.46], ["C", "4a", 0.3242, 0.0617, 0.6436], ["C", "4a", 0.3353, 0.275, 0.6175], ["C", "4a", 0.37, 0.1703, 0.7092], ["H", "4a", -0.0084, 0.4831, 0.0354], ["H", "4a", 0.0979, 0.2245, 0.1532], ["H", "4a", 0.201, 0.4687, 0.7012], ["H", "4a", 0.2275, 0.3496, 0.3882], ["H", "4a", 0.2994, 0.2821, 0.9345], ["H", "4a", 0.3535, 0.4273, 0.153], ["H", "4a", 0.3485, 0.0189, 0.2135], ["H", "4a", 0.3707, 0.3591, 0.6742], ["H", "4a", 0.433, 0.1762, 0.8335], ["H", "4a", 0.4377, 0.1699, 0.3226], ["H", "4a", 0.4765, 0.3805, 0.4417], ["O", "4a", 0.4574, 0.4407, 0.9254], ["N", "4a", 0.1998, 0.0558, 0.9212], ["S", "4a", 0.0646, 0.2055, 0.6929]], "relaxed_in": "r²SCAN+rVV10", "before_relaxation": {"source": "a measured one from the Crystallography Open Database", "space_group": "Cc", "cell": {"a": 13.359, "b": 11.451, "c": 9.571, "beta": 117.52}, "sites": [["C", "4a", 0, 0.0264, 0], ["C", "4a", 0.0329, 0.3493, 0.8955], ["C", "4a", 0.0656, 0.43, 0.0163], ["C", "4a", 0.0834, 0.0308, 0.1681], ["C", "4a", 0.1131, 0.2992, 0.8611], ["C", "4a", 0.122, 0.0697, 0.7708], ["C", "4a", 0.128, 0.1366, 0.2306], ["C", "4a", 0.1771, 0.4589, 0.1035], ["C", "4a", 0.2089, 0.1479, 0.3892], ["C", "4a", 0.2255, 0.3286, 0.9487], ["C", "4a", 0.2412, 0.0444, 0.4798], ["C", "4a", 0.2564, 0.4081, 0.0711], ["C", "4a", 0.2578, 0.2559, 0.4626], ["C", "4a", 0.3214, 0.0524, 0.6401], ["C", "4a", 0.3348, 0.2598, 0.6172], ["C", "4a", 0.3666, 0.1575, 0.705], ["H", "4a", 0.0115, 0.4648, 0.0384], ["H", "4a", 0.1045, 0.2027, 0.1671], ["H", "4a", 0.1987, 0.4869, 0.6847], ["H", "4a", 0.2367, 0.3245, 0.4041], ["H", "4a", 0.2798, 0.2956, 0.9257], ["H", "4a", 0.3321, 0.4269, 0.1319], ["H", "4a", 0.3436, 0.0147, 0.2019], ["H", "4a", 0.3663, 0.3307, 0.6641], ["H", "4a", 0.4199, 0.1609, 0.8106], ["H", "4a", 0.4573, 0.1712, 0.3377], ["H", "4a", 0.4765, 0.395, 0.4475], ["O", "4a", 0.4574, 0.4401, 0.925], ["N", "4a", 0.1967, 0.0625, 0.919], ["S", "4a", 0.0629, 0.2079, 0.6907]]}}, "values": {"formation_energy_eV_per_atom": -0.012, "energy_above_hull_meV_per_atom": 219, "cohesive_energy_eV_per_atom": 5.34, "band_gap_eV": 2.42, "gap_is_direct": false, "least_direct_gap_eV": 2.47, "density_g_per_cm3": 1.46, "volume_Å3_per_atom": 10.03, "magnetic_order": "none", "covalent_groups_of_non_metals_per_formula_unit": {"C16H11NOS": 1}, "dimensions_of_bonding": 0, "is_polar": true, "nearest_neighbours_Å": {"C–H": 1.08, "C–O": 1.22, "C–N": 1.31, "C–C": 1.37, "C–S": 1.77}, "neighbours": {"C1": "1 H at 1.11 Å, 1 O at 1.22 Å and 1 C at 1.46 Å (O–C–C 125°)", "C2, C3, C7, C8, C10, C12, C13, C14, C15 and C16": "1 H at 1.08 to 1.09 Å and 2 C at 1.37 to 1.41 Å (C–C–C 119 to 121°)", "C4 and C9": "3 C at 1.38 to 1.46 Å", "C5": "2 C at 1.40 Å (120° apart) and 1 S at 1.77 Å", "C6": "1 N at 1.31 Å, 1 C at 1.44 Å (N–C–C 123°) and 1 S at 1.77 Å", "C11": "1 N at 1.36 Å and 2 C at 1.41 and 1.43 Å", "H1, H2, H3, H4, H5, H6, H7, H8, H9, H10 and H11": "1 C at 1.08 to 1.11 Å", "O": "1 C at 1.22 Å", "N": "2 C at 1.31 and 1.36 Å (119° apart)", "S": "2 C at 1.77 Å (103° apart)"}, "lowest_mixture_of_other_formulas": [{"formula": "C", "share_of_atoms": 0.492}, {"formula": "CH4", "space_group": "I-43m", "share_of_atoms": 0.208, "formation_energy_eV_per_atom": -0.258, "structure_is_from": "the Materials Project"}, {"formula": "(NH4)2S", "space_group": "Fm-3m", "share_of_atoms": 0.138, "formation_energy_eV_per_atom": -0.377, "structure_is_from": "OQMD"}, {"formula": "H2O", "space_group": "R-3", "share_of_atoms": 0.1, "formation_energy_eV_per_atom": -1.067, "structure_is_from": "the Materials Project"}, {"formula": "(NH4)2S5", "space_group": "P2_1/c", "share_of_atoms": 0.062, "formation_energy_eV_per_atom": -0.3, "structure_is_from": "the Materials Project"}], "energy_above_that_mixture_meV_per_atom": 219}, "measured": ["Measured at 297 K: a = 13.359 Å, b = 11.451 Å, c = 9.571 Å and β = 117.52° (Shivakumar et al., CrystEngComm, 2012; COD 7207107). The relaxed volume is 7.3% smaller. In the measured cell, the relaxed fractional coordinates put every atom but H within 0.18 Å of its measured place, and every H within 0.34 Å. A measured place of H is often rough, above all where it was found with X-rays, which hardly see H and put it too near the atom that it is bonded to."], "notes_on_the_results": {"notes": ["DFT reaches this structure both by itself and after a learned potential has taken the relaxation's first steps. No distortion of lower symmetry was looked for, except any that an order of spins or orbitals brings, so the crystal may be unstable against one.", "Its volume ends 7% smaller than in the measured structure from which it began. The calculation leaves out thermal and zero-point expansion.", "The strongest bonds, judged by their lengths, form separate C₁₆H₁₁ONS groups, and the shortest contact between those is H–H at 2.05 Å. Between atoms other than H it is C–N at 2.96 Å.", "No moments survive from a start with parallel spins.", "The band gap is indirect, from the zone-boundary point k = (0.5, 0.5, 0) to a point near k = (0.34, 0.07, −0.29). The least direct gap lies at a point near k = (0.07, 0.47, −0.07). Here k is in the reciprocal axes of the conventional cell."]}, "run_times": {"relaxation_and_ground_state": ["The learned potential PET-MAD, first guess at the structure, which DFT may not use (60 atoms): 49 s on 4 vCPUs (AMD EPYC).", "r²SCAN+rVV10 single point, 2 runs (60 atoms, 18 k-points, spin-polarised): 20 s each on 16 vCPUs.", "r²SCAN+rVV10 relaxation, 5 runs (60 atoms): from 13 s (18 k-points, 2 steps) to 43 s (18 k-points, 13 steps) on 16 vCPUs (AMD EPYC), summing to 2.1 min.", "r²SCAN+rVV10 single point with band energies, 2 runs (60 atoms, 18 k-points): 27 s (bands at 61 k-points) and 32 s (bands at 46 k-points) on 16 vCPUs (AMD EPYC).", "Together these used 64 vCPU-minutes."]}}